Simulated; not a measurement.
{"formula": "TaNiIr", "space_group": "C2/m", "property": "orbital make-up of the electronic states", "method": {"name": "r²SCAN, with Löwdin's projections of the states", "program": "our DFT code", "known_error": "In our tests on 61 crystals, our DFT code and VASP agreed within 0.05 eV on a centre and 1 point on a share nine times in ten, but another choice of orbitals often changes a share by 10 to 60% of itself, and typically moves a centre by 0.1 eV, or by 0.3 for an early metal's d and 0.7 for a metal's p."}, "notes": ["Our DFT code projects the states on free atoms' orbitals, made orthogonal by Löwdin's method, and our own script averages over energy, so counts and shares are approximate.", "A shell's centre is the mean energy of the middle 80% of its filled states, over all its element's atoms, and its marks are the means around their 10% and 90% points. Its count includes its share of the bonds, so a formally empty shell has one too.", "Energies are from the Fermi level, and states are counted down to −12 eV, or −17 for Ta 5d. A shell may have gaps between its marks, so its centre is a mean and needn't be a level. Weight in a distant band can pull a mark far out, and the centre too.", "Densities of states are of both spins, and are converged to about 5%, except beside narrow peaks and in dips. Those at the Fermi level are averaged over about 0.1 eV, so beside a steep edge they take in its tail.", "The rest of the states lies in shells that aren't named, such as most elements' outer s, or in no orbital, as between the atoms. Most metals' empty p shells aren't projected on, so their neighbours' counts and shares take in part of that weight.", "These states are calculated without spin–orbit coupling, which would split Ir 5d and Ta 5d."], "values": {"filled_shells": {"Ta 5d": {"electrons_per_atom": 3.9, "centre_eV": -3.57, "lower_mark_eV": -6.0, "upper_mark_eV": -0.9}, "Ni 3d": {"electrons_per_atom": 8.8, "centre_eV": -2.1, "lower_mark_eV": -4.0, "upper_mark_eV": -0.8}, "Ir 5d": {"electrons_per_atom": 7.9, "centre_eV": -3.81, "lower_mark_eV": -5.7, "upper_mark_eV": -1.5}}, "states_at_the_fermi_level_per_eV_per_atom": 0.54, "mean_states_per_eV_per_atom_in_ranges_from_the_fermi_level": {"−1.5 to 0 eV": 0.91, "−0.3 to 0 eV": 0.55, "0 to 0.3 eV": 0.6, "0 to 1.5 eV": 0.67}, "shares_at_the_fermi_level_percent": {"Ni 3d": 41, "Ta 5d": 33, "Ir 5d": 13, "the rest": 13}, "states_at_the_fermi_level_per_eV_per_atom_of_its_element": {"Ta 5d": 0.52, "Ni 3d": 0.66, "Ir 5d": 0.21}}, "structure": {"cell": {"a": 8.457, "b": 3.918, "c": 5.351, "beta": 104.81}, "sites": [["Ta", "4i", 0.3547, 0, 0.1937], ["Ni", "2a", 0, 0, 0], ["Ni", "2c", 0, 0, 0.5], ["Ir", "4i", 0.3255, 0, 0.6888]], "relaxed_in": "r²SCAN", "starting_structure": "a calculated one from the Alexandria database"}, "ground_state": {"method": "r²SCAN", "program": "our DFT code", "energy_above_hull_meV_per_atom": 41, "magnetic_order": "none"}, "notes_on_the_results": {"notes": ["Within 1.5 eV of the Fermi level the density of states, per eV and atom and averaged over about 0.1 eV, is highest (1.72) at the lower end of that range. Within 1.5 eV of the Fermi level it is lowest (0.53) at −0.05 eV."]}, "run_times": {"this_property": ["Our DFT code, r²SCAN single point with density of states (6 atoms, 700 k-points, 4,693-point k-mesh for the density of states): 43 s on 16 vCPUs (Intel Xeon)."]}}